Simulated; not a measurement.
{"formula": "Mn3AlC", "space_group": "Pm-3m", "property": "surface energy and work function", "of": {"face": "(1 1 1)", "terminations": ["half a plane of C, with Mn3Al at 1.13 Å beneath it as cut", "half a plane of C, with Mn3Al at 1.15 Å beneath it as cut"]}, "method": {"name": "r²SCAN on a slab", "program": "dft", "known_error": "In our r²SCAN tests on four faces of Fe and Ni, work functions were 0.25 to 1.0 eV too low, and Fe's mean surface energy matched measurement; other magnets' are untested."}, "notes": ["The slab was started in the crystal's magnetic order, and no other was tried at the face.", "The surface stress is rough: in our test on one face of a metal, it went from 0.8 to 1.9 N/m with the mesh and the thickness.", "The moments are sizes, for each element's outermost atoms, however deep those lie. Each is within a sphere whose radius is about 0.4 of its atom's shortest bond, so a change in that bond at the face changes the value by that alone.", "The cut leaves half of one plane on each side, and a face that ends in a whole plane can have very different values.", "The slab's two sides differ, so its energy and stress are their means, and any pair of numbers is in the order of the terminations.", "The slab is bare and stoichiometric. A learned potential (PET-OMat) chose its cut and starting positions, from which r²SCAN relaxed it, with its middle held. A reconstruction may have been missed, and no other thickness was tried.", "The remaining notes are on the crystal's structure and ground state.", "A non-collinear magnetic order, of which none was calculated, may be lower.", "r²SCAN can give a metal moments that are too large, or that the real one lacks, and can choose the wrong order."], "caution": "The crystal's structure or ground state is in some doubt; see the notes after the results.", "values": {"mean_surface_energy_J_per_m2": 2.04, "work_function_eV": [4.71, 4.71], "mean_tensile_surface_stress_averaged_over_directions_N_per_m": 1.3, "outer_atoms_move_out_from_slab_middle_A": [{"C": -0.16}, {"C": -0.12}], "moment_within_spheres_of_topmost_atoms_μB": [{"Mn": {"least": 2.54, "greatest": 3.36}}, {"Mn": {"least": 2.63, "greatest": 3.39}}], "their_moment_within_spheres_in_the_crystal_μB": [{"Mn": {"least": 2.57, "greatest": 2.96}}, {"Mn": {"least": 2.57, "greatest": 2.96}}]}, "structure": {"cell": {"a": 3.958}, "sites": [["Mn", "3c", 0, 0.5, 0.5], ["Al", "1a", 0, 0, 0], ["C", "1b", 0.5, 0.5, 0.5]], "relaxed_in": "r²SCAN", "starting_structure": "a calculated one from the Materials Project", "slab": {"atoms": 50, "thickness_A": 11.4, "surface_cell": {"a": 5.65, "b": 9.61, "gamma": 90.0}}}, "ground_state": {"method": "r²SCAN", "program": "dft", "energy_above_hull_meV_per_atom": 0, "magnetic_order": "antiferromagnetic"}, "notes_on_the_results": {"notes": ["The cut breaks 22.1 Mn–Al (2.76 to 2.82 Å), 22.1 Mn–Mn (2.78 to 2.82 Å) and 11.1 Mn–C (1.94 to 2.00 Å) bonds per nm², for the two new faces together.", "Another cut of this face gives 2.13 J/m², as the mean of its two sides.", "The remaining notes are on the crystal's structure and ground state.", "In its magnetic order, a distortion strains the crystal by up to 1.8% and shifts atoms by up to 0.03 Å, which is averaged out in the structure that is given."]}, "run_times": {"this_property": ["The learned potential PET-OMat, first guess at the structure, which DFT may not use (10 atoms): 8 s on 4 vCPUs (Intel Xeon).", "The learned potential PET-OMat, screening and relaxations of candidate slabs, 3 runs (at most 96 atoms): from 39 s (1 face) to 2.5 min (7 faces) on 16 vCPUs (AMD EPYC), summing to 3.9 min.", "r²SCAN relaxation in a fixed cell, 6 runs (spin-polarised, cell with vacuum): from 37 s (20 atoms, 100 k-points, 5 steps) to 2.2 min (50 atoms, 28 k-points, 6 steps) on 16 vCPUs (AMD EPYC), summing to 8.4 min.", "r²SCAN single point, 9 runs (spin-polarised): from 13 s (10 atoms, 1,764 k-points) to 2.5 min (50 atoms, 60 k-points, cell with vacuum) on 16 vCPUs (AMD EPYC), summing to 10 min.", "Together these used 6.0 vCPU-hours.", "These runs were for 6 cuts of its faces together."]}}